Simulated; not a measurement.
{"formula": "FeSnF4", "space_group": "C2/c", "property": "electric field gradients and quadrupole couplings", "method": {"name": "r²SCAN+U (U = 2.5 eV on Fe)", "program": "dft", "known_error": "In our tests on 74 crystals, none a known magnet or with a U, 83 quadrupole couplings lay typically 10% from the measured ones, but small ones can be far off, and in four salts with nearly degenerate d orbitals Fe's Mössbauer splittings were mostly 1.6 to 3 times too large."}, "notes": ["The gradients are for atoms at rest. Vzz is the tensor's principal value of largest size. A site's number counts its element's sites in the structure's order.", "Spin–orbit coupling is left out, which can move the gradients at and beside Sn. In our tests it moved some heavy elements' by next to nothing, and Bi's in Bi₂Se₃ by over half.", "The gradients are those of the magnetic state, whose order, uneven filling of the orbitals or slight distortion can give a site a gradient or an asymmetry that the structure's symmetry forbids. Where it makes a site's atoms differ, the largest is given.", "The remaining notes are on the crystal's structure and ground state.", "In our tests on five chlorides and bromides, the gap in r²SCAN with a U was up to 1.5 eV too narrow. We have tested no fluoride, whose gap may be several eV too narrow.", "r²SCAN+U can choose the wrong magnetic order, or give one to a crystal that really has none."], "caution": "Some of these results are doubtful; see the notes after them.", "structure": {"cell": {"a": 12.819, "b": 4.864, "c": 5.625, "beta": 102.21}, "sites": [["Fe", "4c", 0.25, 0.25, 0], ["Sn", "4e", 0, 0.2439, 0.25], ["F", "8f", 0.0895, 0.4271, 0.9516], ["F", "8f", 0.1924, 0.0549, 0.2774]], "relaxed_in": "r²SCAN+U (U = 2.5 eV on Fe)", "starting_structure": "a calculated one from the Alexandria database"}, "values": {"sites": {"Fe": {"Vzz_1e21_V_per_m2": 14.8, "asymmetry": 0.47}, "Sn": {"Vzz_1e21_V_per_m2": -17.1, "asymmetry": 0.3}, "F1": {"Vzz_1e21_V_per_m2": -6.24, "asymmetry": 0.97, "Vzz_axis": "at 89° to its shortest bond (to Sn)"}, "F2": {"Vzz_1e21_V_per_m2": 5.64, "asymmetry": 0.85, "Vzz_axis": "at 19° to its shortest bond (to Fe)"}}}, "ground_state": {"method": "r²SCAN+U", "program": "dft", "energy_above_hull_meV_per_atom": 24, "magnetic_order": "antiferromagnetic"}, "notes_on_the_results": {"notes": ["By Löwdin's projections, F1's p orbital along the axis of Vzz holds 1.95 electrons, and the two across it 1.85 each on average; F2's p orbital along the axis of Vzz holds 1.87 electrons, and the two across it 1.93 each on average. These counts move charge from anions to cations, so they compare only between sites with like neighbours, and to about 0.03 electron. In our tests an imbalance of under 0.2 electron followed the gradient poorly.", "Where the asymmetry is near 1, Vzz's sign and axis say little.", "The remaining notes are on the crystal's structure and ground state.", "The crystal's relaxation moved far from the starting structure.", "The crystal's relaxation began in space group Cc with 12 atoms in the primitive cell, and ended within 0.03 Å of the higher symmetry of space group C2/c.", "Another structure of this formula, one from Alexandria in space group P-1, lies 5 meV per atom below the crystal.", "The electrons with a U may settle in several states, and this is the lowest that a search found in this cell."]}, "run_times": {"this_property": ["r²SCAN+U single point with electric field gradients (24 atoms, 120 k-points, spin-polarised): 43 s on 16 vCPUs (AMD EPYC).", "r²SCAN+U single point (24 atoms, 120 k-points, spin-polarised): 58 s on 16 vCPUs (AMD EPYC).", "Together these used 27 vCPU-minutes."]}}